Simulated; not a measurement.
{"title": "Diffusion of Mn through HfC, by Hf vacancies", "series": ["Guests in HfC, on the Hf site", "Mn in conducting carbides, on a metal's site"], "method": "Plane-wave PAW DFT in our DFT code, in a neutral periodic cell of the ideal crystal, of fixed size, at 0 K, with no zero-point energy or spin–orbit coupling. The learned potentials PET-MAD-S 1.6 and PET-OMat-S 1.0 proposed starting structures, and give none of the values. r²SCAN relaxed them with quicker settings: a 2×2×2 k-mesh, a smearing of 0.2 eV, coarser grids, larger cores for a host's late metals, and plane waves that fade out around 390 eV. r²SCAN's energies are single points at those structures, on a 5×5×5 mesh (interpolated from a coarser one) with that cutoff at 510 eV and a search for lower electronic and magnetic states, and are extrapolated from a smearing of 0.1 eV to none. PBEsol, RPBE and optB86b-vdW gave single points on the coarse mesh, with spin only where r²SCAN has moments and with those structures stretched to each one's own lattice, and take r²SCAN's correction for the mesh.", "search": "As the barrier was high, each potential led a search of its own. In the one that is kept, the potential found 85 forms and tried 346 paths between them. Over both, r²SCAN made 81 relaxations, screened the saddles that could matter by single points, and made 52 climbing-image elastic bands, from bent starts. No saddle's vibrations were calculated. The search allows one vacancy, within 6.0 Å of the guest, and at most one host atom on a wrong site, so it leaves out clusters of vacancies. This is diffusion through the perfect lattice, while in a real film grain boundaries are often much faster.", "definitions": "The migration barrier is the highest saddle of the lowest path found on which the guest can travel without end, over the defect's lowest form. The pair has to travel as a whole, so the vacancy must also get round the guest, or leave it and come back. A binding energy is positive where the two attract. The activation energies are the highest saddle over the lone guest on its site, with and without the cost of making the vacancy, and hold at low temperature while few guests are paired. But where a vacancy costs less than the binding energy, most guests on these sites are paired in equilibrium, so the one with equilibrium vacancies counts from the pair, and equals the migration barrier. Clusters aren't allowed for. A guest that prefers another sort of site has to pay that difference too. A removed host atom goes to a reservoir at either of two limits. Each is where the host meets that pure element (hexagonal close-packed Hf; diamond) or, if that comes first, where the other element's vacancies cost nothing. Each method has its own limits, which are named as in r²SCAN. These are outer bounds, which ignore antisites, the host's other compounds and any that the guest would form. A relaxation volume is by how much the defect would swell a free crystal, and directions are on the conventional cell's three axes.", "known_errors": "Against measurements, the main method's activation energies with equilibrium vacancies, taken at a pure element's chemical potential or midway between the two and not at these records' narrower limits, were 51% off on average (2.25 eV, and at worst 101% too high, for Mo in MoSi₂) for 10 cases in TiC, ZrC, NbC, NiAl, MoSi₂, TiSi₂, CoSi₂ and TiN, and 9 were too high. That misses our mark for the values. The other functionals erred alike. The cell's size and the search's limits explain a part. The rest, which wasn't tested, is probably that real samples are off stoichiometry, and diffuse by clusters of defects or along boundaries. So diffusion in a real film may be many decades faster. The barrier wasn't checked apart from the other terms. In tests, a final mesh 1.6 times as dense moved 9 barriers by 0.01 eV on average (0.4% of their size, and 0.03 eV at most), and 21 vacancies' formation energies by 0.03 eV on average (1.4% of their size, and 0.13 eV at most). Cells of twice the size moved 14 barriers by 0.09 eV on average (3.0% of their size, and 0.39 eV at most), and 12 vacancies' formation energies by 0.07 eV on average (2.3% of their size, and 0.29 eV at most). VASP in our DFT code's place moved 7 barriers by 0.01 eV on average (0.3% of their size, and 0.02 eV at most), and 4 vacancies' formation energies by 0.01 eV on average (0.3% of their size, and 0.02 eV at most). The search can miss a lower path or form. Of 53 routes that a test searched again, twice as hard and with other potentials, 4 ended with a saddle or a resting form over 0.1 eV lower, and 2 with one that much higher, by up to 23% of the barrier. Binding energies are less sure in proportion. The denser mesh moved 7 of them by 0.03 eV on average (9% of their size, and 0.06 eV at most), and the larger cells moved 10 by 0.04 eV (10%, and 0.14 eV at most).", "doubts": ["Some of these results are doubtful; see the notes after them."], "host": {"name": "HfC", "structure": "rock salt", "space_group": "Fm-3m (225)", "r²SCAN lattice constants, Å": [4.641, 4.641, 4.641], "r²SCAN bulk modulus, GPa": 245, "supercell": "128 sites, at least 13.13 Å from their images", "formation energy, eV per atom": {"r²SCAN": -1.14, "PBEsol": -1.0, "RPBE": -0.97, "optB86b-vdW": -1.05}, "r²SCAN mean Bader charges, e": {"Hf": 2.07, "C": -2.07}, "r²SCAN chemical potentials, in eV from the pure elements'": {"Hf-rich (where C vacancies cost nothing)": {"Hf": -0.84, "C": -1.44}, "C-rich": {"Hf": -2.28, "C": 0.0}}}, "values": {"migration barrier, eV": {"r²SCAN": 5.04, "PBEsol": 4.81, "RPBE": 4.51, "optB86b-vdW": 4.88}, "vacancy's formation energy, eV": {"against pure Hf": {"r²SCAN": 9.13, "PBEsol": 9.0, "RPBE": 8.19, "optB86b-vdW": 9.04}, "Hf-rich (where C vacancies cost nothing)": {"r²SCAN": 8.29, "RPBE": 7.36, "optB86b-vdW": 8.36}, "C-rich": {"r²SCAN": 6.85, "RPBE": 6.24, "optB86b-vdW": 6.94}}, "activation energy with equilibrium vacancies, eV": {"Hf-rich (where C vacancies cost nothing)": {"r²SCAN": 12.35, "PBEsol": 11.88, "RPBE": 10.85, "optB86b-vdW": 12.16}, "C-rich": {"r²SCAN": 10.91, "PBEsol": 10.66, "RPBE": 9.73, "optB86b-vdW": 10.74}}, "the lone vacancy": "It rebuilds itself, which gains 0.72 eV in r²SCAN with the quicker settings. Empty or shared sites: Hf, C. An atom of C lies off the sites, 1.35 Å from an atom of C.", "binding energy of the lowest pair, eV": {"r²SCAN": 0.98, "PBEsol": 1.14, "RPBE": 1.02, "optB86b-vdW": 1.08}, "activation energy at a fixed concentration of vacancies, eV": {"r²SCAN": 4.06, "RPBE": 3.49, "optB86b-vdW": 3.8}, "the path's highest hop that moves the guest": {"in which": "the guest moves 2.57 Å", "its top over the lowest pair, eV": {"r²SCAN": 4.29, "PBEsol": 4.45, "RPBE": 4.03, "optB86b-vdW": 4.34}}, "directions": "That barrier is for travel in all three dimensions."}, "rates": {"about": "Each is log₁₀ of a rate in s⁻¹, as ν exp(−E/kT) with that functional's energy. ν is 3.9 THz, the frequency in a sine-shaped well of the limiting hop's r²SCAN height, length and mass. That leaves out the entropy and the number of equivalent hops, which can add two or more decades, and an error of 0.1 eV is 0.75 decades at 400 °C.", "one pair's passages over the highest saddle": {"100 °C": {"r²SCAN": -55.4, "PBEsol": -52.4, "RPBE": -48.3, "optB86b-vdW": -53.3}, "400 °C": {"r²SCAN": -25.1, "PBEsol": -23.4, "RPBE": -21.2, "optB86b-vdW": -23.9}, "800 °C": {"r²SCAN": -11.1, "PBEsol": -10.0, "RPBE": -8.6, "optB86b-vdW": -10.3}}}, "the lowest form, in r²SCAN": {"form": "The guest is on a site of Hf, 0.32 Å from its centre. Empty or shared sites: Hf (3.6 Å from the guest), C (4.3 Å from the guest). An atom of C (2.1 Å from the guest) lies off the sites, 1.34 Å from an atom of C.", "guest's nearest atoms' distances, Å": {"C": [2.06, 2.06, 2.13, 2.3, 2.33, 2.36, 2.36]}, "guest's Bader charge, e": 1.23, "guest's Bader volume, Å³": 9.1, "guest's moment, μB": 2.7, "relaxation volume, Å³": -4.0, "atoms around the guest (x y z from it, Å)": "C -0.20 -0.02 -2.05; C 2.05 -0.02 0.20; C -1.51 0.04 1.51; C -0.20 2.28 0.20; C -0.21 -2.32 0.21; C -2.32 0.02 0.44; C -0.44 0.02 2.32; Hf 2.13 -0.02 -2.13; Hf -0.20 2.30 -2.10; Hf 2.10 2.30 0.20; Hf -0.22 -2.34 -2.08; Hf 2.08 -2.34 0.22; Hf 2.11 -0.03 2.52; Hf -2.52 -0.03 -2.11; Hf -2.52 2.35 0.14; Hf -0.14 2.35 2.52; Hf -0.28 -2.39 2.53; Hf -2.53 -2.39 0.27"}, "the highest saddle, in r²SCAN": {"on a hop in which": "an atom of Hf moves 2.66 Å", "guest's nearest atoms' distances, Å": {"C": [1.86, 2.02, 2.03, 2.09]}, "guest's Bader charge, e": 0.93, "guest's Bader volume, Å³": 10.9, "guest's moment, μB": 2.63, "relaxation volume, Å³": 5.5, "atoms around the guest (x y z from it, Å)": "C -1.69 -0.58 0.54; C 1.98 -0.31 0.25; C -0.31 1.99 0.23; C -0.32 -0.28 -2.04; Hf 1.99 2.04 0.25; Hf 1.99 -0.30 -2.10; Hf -0.35 2.03 -2.08; C -2.96 -0.36 0.31; Hf 1.99 -0.27 2.56; Hf -1.40 -1.26 2.70; Hf 2.03 -2.62 0.19; Hf -0.36 2.08 2.57; Hf -2.64 2.00 0.30; Hf -0.36 -2.61 -2.15; Hf -2.66 -0.32 -2.10"}, "path": {"about": "Energies here are r²SCAN's with the quicker settings, over form A, which is the lowest with the final ones. These hops can be repeated without end, and each round advances the guest by 1.64 Å along [1 -1 0] on average.", "forms": {"A": {"energy, eV": 0.0, "form": "The guest is on a site of Hf, 0.32 Å from its centre. Empty or shared sites: Hf (3.6 Å from the guest), C (4.3 Å from the guest). An atom of C (2.1 Å from the guest) lies off the sites, 1.34 Å from an atom of C."}, "B": {"energy, eV": 0.02, "form": "The guest is on a site of Hf, 0.19 Å from its centre. Empty or shared sites: C (2.5 Å from the guest), Hf (3.5 Å from the guest). An atom of C (2.9 Å from the guest) lies off the sites, 1.34 Å from an atom of C."}, "C": {"energy, eV": 0.14, "form": "The guest is on a site of Hf, 0.31 Å from its centre. Empty or shared sites: Hf (3.6 Å from the guest), C (5.5 Å from the guest). An atom of C (2.1 Å from the guest) lies off the sites, 1.34 Å from an atom of C."}, "D": {"energy, eV": 0.98, "form": "The guest is on a site of Hf, 0.15 Å from its centre. Empty or shared sites: Hf (3.3 Å from the guest), C (5.2 Å from the guest). An atom of C (2.9 Å from the guest) lies off the sites, 1.34 Å from an atom of C."}, "E": {"energy, eV": 1.16, "form": "The guest is on a site of Hf, 0.14 Å from its centre. Empty or shared sites: Hf (3.2 Å from the guest), C (5.1 Å from the guest). An atom of C (3.4 Å from the guest) lies off the sites, 1.5 Å from an atom of C."}, "F": {"energy, eV": 0.99, "form": "The guest is on a site of Hf, 0.06 Å from its centre. Empty or shared sites: Hf (3.2 Å from the guest), C (5.1 Å from the guest). An atom of C (4.0 Å from the guest) lies off the sites, 1.35 Å from an atom of C."}, "G": {"energy, eV": 3.0, "form": "The guest is on a site of Hf, 0.69 Å from its centre. Empty or shared sites: Hf (2.6 Å from the guest), C (2.8 Å from the guest). An atom of C (1.9 Å from the guest) lies off the sites, 1.48 Å from an atom of C."}, "H": {"energy, eV": 1.61, "form": "The guest is on a site of Hf, 0.1 Å from its centre. Empty site: Hf (3.2 Å from the guest)."}, "I": {"energy, eV": 1.21, "form": "The guest is on a site of Hf, 0.3 Å from its centre. Empty or shared sites: C (2.6 Å from the guest), Hf (3.6 Å from the guest). An atom of C (2.1 Å from the guest) lies off the sites, 1.32 Å from an atom of C."}, "J": {"energy, eV": 0.43, "form": "The guest is on a site of Hf, 0.13 Å from its centre. Empty or shared sites: C (2.4 Å from the guest), Hf (3.4 Å from the guest). An atom of C (3.5 Å from the guest) lies off the sites, 1.51 Å from an atom of C."}, "K": {"energy, eV": 0.39, "form": "The guest is on a site of Hf, 0.21 Å from its centre. Empty or shared sites: C (2.5 Å from the guest), Hf (3.4 Å from the guest). An atom of C (4.1 Å from the guest) lies off the sites, 1.35 Å from an atom of C."}, "L": {"energy, eV": 0.53, "form": "The guest is on a site of Hf, 0.2 Å from its centre. Empty or shared sites: C (2.5 Å from the guest), Hf (3.4 Å from the guest). An atom of C (4.3 Å from the guest) lies off the sites, 1.52 Å from an atom of C."}, "M": {"energy, eV": 0.26, "form": "The guest is on a site of Hf, 0.2 Å from its centre. Empty or shared sites: C (2.5 Å from the guest), Hf (3.4 Å from the guest). An atom of C (4.1 Å from the guest) lies off the sites, 1.35 Å from an atom of C."}, "N": {"energy, eV": 0.96, "form": "The guest is on a site of Hf, 0.55 Å from its centre. Empty or shared sites: C (2.7 Å from the guest), C (2.7 Å from the guest), Hf (3.7 Å from the guest). An atom of C (1.8 Å from the guest) lies off the sites, 1.32 Å from an atom of C. An atom of C (4.3 Å from the guest) lies off the sites, 1.35 Å from an atom of C."}, "O": {"energy, eV": 3.99, "form": "The guest is on a site of Hf, 0.41 Å from its centre. Empty or shared sites: C (2.6 Å from the guest), C (2.6 Å from the guest), Hf (3.6 Å from the guest). An atom of C (2.1 Å from the guest) lies off the sites, 1.32 Å from an atom of C. An atom of C (4.1 Å from the guest) lies off the sites, 1.48 Å from an atom of C."}, "P": {"energy, eV": 4.02, "form": "The guest is on a site of Hf, 0.43 Å from its centre. Empty or shared sites: C (2.6 Å from the guest), C (2.6 Å from the guest), Hf (3.6 Å from the guest). An atom of C (2.0 Å from the guest) lies off the sites, 1.31 Å from an atom of C. An atom of C (4.6 Å from the guest) lies off the sites, 1.29 Å from an atom of C."}, "Q": {"energy, eV": 3.78, "form": "The guest is on a site of Hf, 0.28 Å from its centre. Empty or shared sites: C (2.5 Å from the guest), C (2.5 Å from the guest), Hf (3.5 Å from the guest), C (5.4 Å from the guest). An atom of C (2.9 Å from the guest) lies off the sites, 1.35 Å from an atom of C. An atom of C (4.6 Å from the guest) lies off the sites, 1.29 Å from an atom of C. An atom of C (5.8 Å from the guest) lies off the sites, 1.29 Å from an atom of C."}, "R": {"energy, eV": 3.64, "form": "The guest is on a site of Hf, 0.26 Å from its centre. Empty or shared sites: C (2.5 Å from the guest), C (2.5 Å from the guest), Hf (3.5 Å from the guest), C (4.3 Å from the guest). An atom of C (2.8 Å from the guest) lies off the sites, 1.32 Å from an atom of C. An atom of C (3.8 Å from the guest) lies off the sites, 1.32 Å from an atom of C. An atom of C (4.4 Å from the guest) lies off the sites, 1.58 Å from an atom of C."}}, "hops": [{"from": "A", "to": "B", "in which": "an atom of C moves 2.83 Å and an atom of C moves 1.23 Å", "top, eV": 1.52}, {"from": "B", "to": "C", "in which": "an atom of C moves 3.38 Å, an atom of C moves 2.59 Å and an atom of C moves 1.25 Å", "top, eV": 2.6}, {"from": "C", "to": "D", "in which": "an atom of C moves 1.36 Å", "top, eV": 1.2}, {"from": "D", "to": "E", "in which": "an atom of C moves 0.73 Å", "top, eV": 1.37}, {"from": "E", "to": "F", "in which": "an atom of C moves 0.75 Å", "top, eV": 1.46}, {"from": "F", "to": "G", "in which": "the guest moves 2.57 Å", "top, eV": 4.28}, {"from": "G", "to": "H", "in which": "an atom of C moves 2.14 Å", "top, eV": 4.42}, {"from": "H", "to": "I", "in which": "an atom of C moves 1.82 Å", "top, eV": 3.33}, {"from": "I", "to": "B", "in which": "an atom of C moves 1.59 Å", "top, eV": 1.31}, {"from": "B", "to": "J", "in which": "an atom of C moves 0.78 Å", "top, eV": 0.61}, {"from": "J", "to": "K", "in which": "an atom of C moves 0.73 Å", "top, eV": 0.74}, {"from": "K", "to": "L", "in which": "an atom of C moves 0.74 Å", "top, eV": 0.78}, {"from": "L", "to": "M", "in which": "an atom of C moves 0.75 Å", "top, eV": 0.76}, {"from": "M", "to": "N", "in which": "an atom of C moves 2.44 Å", "top, eV": 2.21}, {"from": "N", "to": "O", "in which": "an atom of Hf moves 2.66 Å", "top, eV": 5.01}, {"from": "O", "to": "P", "in which": "an atom of C moves 1.09 Å", "top, eV": 4.42}, {"from": "P", "to": "Q", "in which": "an atom of C moves 1.0 Å", "top, eV": 4.4}, {"from": "Q", "to": "R", "in which": "an atom of C moves 1.49 Å", "top, eV": 3.96}, {"from": "R", "to": "R", "in which": "an atom of C moves 2.82 Å", "top, eV": 4.64}, {"from": "R", "to": "Q", "in which": "an atom of C moves 1.49 Å", "top, eV": 3.96}, {"from": "Q", "to": "P", "in which": "an atom of C moves 1.0 Å", "top, eV": 4.4}, {"from": "P", "to": "O", "in which": "an atom of C moves 1.09 Å", "top, eV": 4.42}, {"from": "O", "to": "N", "in which": "an atom of Hf moves 2.66 Å", "top, eV": 5.01}, {"from": "N", "to": "M", "in which": "an atom of C moves 2.44 Å", "top, eV": 2.21}, {"from": "M", "to": "L", "in which": "an atom of C moves 0.75 Å", "top, eV": 0.76}, {"from": "L", "to": "K", "in which": "an atom of C moves 0.74 Å", "top, eV": 0.78}, {"from": "K", "to": "J", "in which": "an atom of C moves 0.73 Å", "top, eV": 0.74}, {"from": "J", "to": "B", "in which": "an atom of C moves 0.78 Å", "top, eV": 0.61}, {"from": "B", "to": "A", "in which": "an atom of C moves 2.83 Å and an atom of C moves 1.23 Å", "top, eV": 1.52}]}, "notes_on_the_results": {"doubts": ["The search stopped with hops still untried that might give a lower path."]}, "run_times": ["r²SCAN relaxation of the perfect supercell, in our DFT code (128 atoms): 133 s on 16 vCPUs (AMD EPYC).", "r²SCAN single points at the full cutoff, on the fine mesh with a search for lower electronic states, and on the coarse mesh, in our DFT code, 2 runs (127 to 128 atoms): 761 to 768 s each on 32 vCPUs (AMD EPYC).", "single points in PBEsol, RPBE, optB86b-vdW, in our DFT code, 2 runs (127 to 128 atoms): 260 to 281 s each on 8 vCPUs (AMD EPYC).", "relaxations of a reference crystal or molecule in each functional, in our DFT code, 8 runs (2 to 8 atoms): 5 to 33 s each on 8 vCPUs (AMD EPYC).", "a search for forms and paths with the learned potential PET-OMat-S 1.0, which only proposes structures (127 atoms): 3,006 s on 8 vCPUs (AMD EPYC).", "a stretch of the search for the lowest path, which is many r²SCAN relaxations and elastic bands, in our DFT code, 2 runs (127 atoms): 1,565 to 2,576 s each on one H100.", "a search for forms and paths with the learned potential PET-MAD-S 1.6, which only proposes structures (127 atoms): 6,436 s on 8 vCPUs (Intel Xeon).", "r²SCAN single points at the full cutoff, on the fine mesh with a search for lower electronic states, and on the coarse mesh, in our DFT code, 5 runs (127 to 128 atoms): 45 to 54 s each on one H100.", "single points in PBEsol, RPBE, optB86b-vdW, in our DFT code, 2 runs (127 to 128 atoms): 39 to 133 s each on one H100.", "a search for single sites' forms with the learned potential PET-OMat-S 1.0, which only proposes structures, 2 runs (127 to 128 atoms): 127 to 692 s each on 4 vCPUs (AMD EPYC).", "r²SCAN relaxations of one site, in our DFT code, 2 runs (127 to 128 atoms): 804 to 1,408 s each on 8 vCPUs (AMD EPYC, AMD EPYC 9755)."]}